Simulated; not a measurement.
{"formula": "In2GaNpBr6", "space_group": "R3", "property": "effective masses", "method": {"name": "r²SCAN+rVV10 without spin–orbit coupling or phonons, as the bare bands' conductivity masses, averaged over each edge's carriers at 300 K", "program": "The DFT code and BoltzTraP2 26.3.1"}, "notes": ["A carrier's mass is the harmonic mean over directions.", "The distance to the next band is the least at one k-point, among the states within 0.1 eV of the edge.", "A density-of-states mass is that of one band with both spins which would hold as many carriers.", "The moments are held in their order, which a real crystal may have lost at 300 K. Another order, even of nearly the same energy, can halve or double a heavy mass.", "Values are capped at 50 mₑ. A heavier mass is only rough, and the interpolation's noise can make it far too light.", "In reality an actinide's 5f bands are much changed by spin–orbit coupling and by correlation, which are left out, so the figures for any edge that is made of them are only a rough guide.", "Coordinates of k are in the reciprocal axes of the conventional cell.", "The remaining notes are on the crystal's structure and ground state.", "A partly filled 5f shell has several states in r²SCAN, and a calculation can end in one that is up to 0.1 eV per atom above the lowest, with another gap and another ranking of the magnetic orders.", "The ground state's moments on neptunium are the spins alone, without the orbital moments that spin–orbit coupling brings. The real moments on neptunium, and their order, may be quite different, or they may vanish.", "r²SCAN puts the filled 5f levels of neptunium too high and the empty ones too low, so the real gap may be much wider than r²SCAN's, as it was by 1.5 to 2 eV in our tests of three dioxides.", "r²SCAN+rVV10 can choose the wrong magnetic order, or give one to a crystal that really has none."], "caution": "Some of these results are doubtful; see the notes after them.", "values": {"electron_mass_mₑ": "over 50", "electron_masses_by_direction_mₑ": {"in the ab plane": 46, "along c": "over 50"}, "electron_density_of_states_mass_mₑ": 15, "effective_density_of_conduction_states_at_300_K_per_cm3": 1.5e+21, "conduction_bottom_at": "zone-boundary point k = (0.5, 0, 0.5)", "distance_to_the_next_conduction_band_of_its_spin_eV": 0.07, "distance_to_the_conduction_bottom_of_the_other_spin_eV": 0.49, "hole_mass_mₑ": 31, "hole_masses_by_direction_mₑ": {"in the ab plane": 24, "along c": "over 50"}, "hole_density_of_states_mass_mₑ": 8.7, "effective_density_of_valence_states_at_300_K_per_cm3": 6.5e+20, "valence_top_at": "zone-boundary point k = (0, 0, 1.5)", "distance_to_the_next_valence_band_of_its_spin_eV": 0.08, "distance_to_the_valence_top_of_the_other_spin_eV": 0.79}, "structure": {"cell": {"a": 8.157, "c": 18.418}, "sites": [["In", "3a", 0, 0, 0], ["In", "3a", 0, 0, 0.484], ["Ga", "3a", 0, 0, 0.2273], ["Np", "3a", 0, 0, 0.7141], ["Br", "9b", -0.0051, 0.4044, 0.4573], ["Br", "9b", 0.0732, 0.6856, 0.2782]], "relaxed_in": "r²SCAN+rVV10", "starting_structure": "a calculated one from the Alexandria database"}, "ground_state": {"method": "r²SCAN+rVV10", "program": "dft", "energy_above_hull_meV_per_atom": 106, "magnetic_order": "ferromagnetic", "kind_of_order_is_decided_in_this_method": false}, "notes_on_the_results": {"notes": ["Electrons, whose edge lies at the zone-boundary point k = (0.5, 0, 0.5): 45.5 mₑ in the ab plane and 65 along c, with a harmonic mean of 50. Their density-of-states mass, that of one band with both spins which would hold as many carriers as all their valleys do, is 15.1 mₑ. At the edge's own wavevector, the next band of its spin lies 0.12 eV higher. Among the states within 0.1 eV of the edge, that vertical distance falls to about 0.07 eV. The other spin's edge lies about 0.49 eV higher.", "Holes, whose edge lies at the zone-boundary point k = (0, 0, 1.5): 23.8 mₑ in the ab plane and 81 along c, with a harmonic mean of 31.1. Their density-of-states mass, that of one band with both spins which would hold as many carriers as all their valleys do, is 8.72 mₑ. At the edge's own wavevector, the next band of its spin lies 0.12 eV lower. Among the states within 0.1 eV of the edge, that vertical distance falls to about 0.08 eV. The other spin's edge lies about 0.79 eV lower.", "HSE06 puts the conduction bottom at zone-boundary point k = (0, 0.5, 1), so the electrons' masses may differ from these.", "The gap of these bands, 1.86 eV, is well under HSE06's, 3.28, so their edges may be other states than the real ones, or have other shapes.", "The remaining notes are on the crystal's structure and ground state.", "The crystal's relaxation moved far from the starting structure.", "The magnetic order is undecided, since the lowest states are too close to rank with confidence. The spins lie 7.7 Å or more apart and hardly couple, so they would be paramagnetic at all but the lowest temperatures."], "on_the_method": {"known_error": "We have no test on magnets or on bands as narrow as its electrons' and holes', whose masses depend strongly on the functional, and whose real carriers often hop as small polarons."}}, "run_times": {"this_property": ["r²SCAN+rVV10 single point with band energies, 4 runs (10 atoms, 128 k-points, spin-polarised): from 55 s (bands at 55 k-points) to 4.4 min (bands at 320 k-points) on 16 vCPUs, summing to 10 min.", "BoltzTraP2, band interpolation and Boltzmann transport (10 atoms, 9 bands, 45 irreducible k-points): 5 s on 4 vCPUs (AMD EPYC).", "Together these used 2.7 vCPU-hours."]}}